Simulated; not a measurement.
{"formula": "PbCrO4", "space_group": "P2_1/c", "property": "dielectric response", "method": {"name": "r²SCAN perturbation theory, at 0 K", "program": "dft", "known_error": "In our tests of r²SCAN on salts of Pb or Bi, without spin–orbit coupling, the static permittivity was typically 17% from the measured one and up to 68% (12 crystals), and no electronic permittivity under 10 was compared with a measurement."}, "notes": ["The indices and the reflectance, at normal incidence, hold well below the gap and above the vibrations, and the polarisability is by Clausius and Mossotti's relation. A single permittivity is a mean over directions, and the single index and the reflectance follow from the mean electronic permittivity. The principal indices are listed lowest first, and the birefringence is their spread.", "Tensors have x along a and y in the plane of a and b, and a Born tensor is that of the atom at its site's listed position, with a row for each direction of the field. An element's sites are numbered in the structure's order.", "The listed frequencies are harmonic, at Γ and transverse, with each degenerate set given once. Stability away from Γ wasn't calculated.", "The remaining notes are on the crystal's structure and ground state.", "The gap in r²SCAN is typically 20 to 30% too narrow, by our tests."], "structure": {"cell": {"a": 6.804, "b": 7.437, "c": 8.741, "beta": 127.17}, "sites": [["Pb", "4e", 0.1803, 0.1406, 0.2825], ["Cr", "4e", 0.3206, 0.6649, 0.2013], ["O", "4e", 0.1436, 0.6556, 0.6268], ["O", "4e", 0.1937, 0.509, 0.2486], ["O", "4e", 0.3472, 0.5995, 0.0333], ["O", "4e", 0.3983, 0.2114, 0.1125]], "relaxed_in": "r²SCAN", "starting_structure": "a measured one from the Crystallography Open Database"}, "values": {"static_permittivity": 25.5, "electronic_permittivity": 4.85, "ionic_permittivity": 20.7, "refractive_index": 2.2, "principal_refractive_indices": [2.102, 2.161, 2.34], "birefringence": 0.239, "reflectance_below_the_gap": 0.141, "electronic_polarisability_Å3_per_formula_unit": 11.8, "static_permittivity_tensor": [[26.1, 0, -2.1], [0, 26.0, 0], [-2.1, 0, 24.4]], "electronic_permittivity_tensor": [[5.47, 0, -0.1], [0, 4.67, 0], [-0.1, 0, 4.43]], "born_charges_e": [{"site": "Pb", "mean": 3.81, "tensor": [[4.0, 0.74, -0.02], [-0.03, 3.81, 0.02], [-0.2, -0.11, 3.64]]}, {"site": "Cr", "mean": 3.33, "tensor": [[3.77, 0.23, -0.38], [-0.24, 3.31, 0.01], [-0.03, -0.1, 2.9]]}, {"site": "O1", "mean": -1.82, "tensor": [[-1.18, -1.29, -0.36], [-1.16, -2.94, -0.42], [-0.28, -0.25, -1.35]]}, {"site": "O2", "mean": -1.81, "tensor": [[-2.68, -1.35, 0.36], [-1.07, -2.22, 0.32], [0.22, 0.49, -0.53]]}, {"site": "O3", "mean": -1.91, "tensor": [[-2.35, 0.83, 1.47], [0.6, -1.23, -1.04], [1.0, -0.87, -2.15]]}, {"site": "O4", "mean": -1.6, "tensor": [[-1.57, 0.31, -1.06], [0.22, -0.72, 0.76], [-0.72, 0.7, -2.5]]}], "infrared_active_frequencies_cm-1": [49, 55, 57, 74, 77, 88, 99, 115, 115, 124, 134, 156, 159, 170, 179, 331, 337, 355, 363, 370, 379, 392, 397, 412, 437, 847, 863, 870, 879, 898, 902, 922, 925], "permittivity_that_each_adds": [0.14, 0.48, 1.43, 5.55, 4.82, 4.49, 0.02, 1.8, 0.3, 0.09, 0.08, 0.19, 0.19, 0.02, 0.06, 0.0, 0.0, 0.0, 0.0, 0.0, 0.0, 0.02, 0.02, 0.01, 0.0, 0.31, 0.28, 0.06, 0.04, 0.06, 0.0, 0.19, 0.01], "other_optical_frequencies_cm-1": [44, 46, 48, 49, 54, 61, 83, 84, 102, 104, 115, 123, 136, 141, 147, 160, 186, 188, 339, 351, 365, 366, 370, 388, 390, 394, 414, 415, 857, 873, 889, 889, 890, 910, 911, 923], "highest_polar_longitudinal_frequency_cm-1": 986}, "measured": ["The measured refractive index is 2.37, for light polarised along b, for lithium light (quoted by Fleischer et al., U.S. Geological Survey Bulletin 1627, 1984). In this crystal's measurements, a, b and c should be those of about 6.80, 7.44 and 8.73 Å. They haven't been renamed to suit the calculated cell, which may name its axes otherwise, as may the papers.", "An index that is measured with visible or near-infrared light lies above its long-wavelength limit, and the more so the nearer the light is to the gap.", "Measured: highest zone-centre phonon 879 cm⁻¹ (295 K, Raman scattering).", "Measured: refractive index 2.36 (crocoite, at 589 nm).", "Measured: refractive index 2.36 (crocoite, at 589 nm, single value).", "Measured: refractive index 2.42 (crocoite, at 589 nm).", "Measured: size of the birefringence 0.35 (crocoite, single crystal, at 589 nm).", "Measured: static permittivity 9.6 (crocoite)."], "ground_state": {"method": "r²SCAN", "program": "dft", "energy_above_hull_meV_per_atom": 0, "magnetic_order": "none"}, "notes_on_the_results": {"notes": ["Of the 20.7 that the ions add to the mean permittivity, 5.55 comes from the vibration at 74 cm⁻¹ (kinetic energy 41% O, 34% Pb and 25% Cr), 4.82 from that at 77 cm⁻¹ (47% Pb, 31% O and 22% Cr) and 4.49 from that at 88 cm⁻¹ (47% O, 31% Pb and 22% Cr). The lowest vibration that adds 0.1 or more is at 49 cm⁻¹ (95% Pb), and adds 0.14. The polar vibrations' mean frequency, weighted by what each adds and taken over inverse squares, is 80 cm⁻¹.", "The lowest optical vibration's kinetic energy is 96% Pb, and the highest one's 66% O and 34% Cr.", "The structure's symmetry forbids piezoelectricity."]}, "run_times": {"this_property": ["r²SCAN DFPT Γ-point phonons, permittivity and Born charges with their ground state (24 atoms, 40 k-points, further k-points of its own for the field's response): 84 s on 16 vCPUs (Intel Xeon).", "r²SCAN DFPT Γ-point phonons with their ground state (24 atoms, 168 k-points): 4.6 min on 16 vCPUs (Intel Xeon).", "Together these used 96 vCPU-minutes."]}}